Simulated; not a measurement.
{"formula": "YSc2Ir", "space_group": "Pnma", "property": "relaxed structure and formation energy", "method": {"name": "r²SCAN", "program": "dft", "known_error": "On alloys and other crystals with few anions or none in our tests, it missed measured formation enthalpies by 0.05 eV per atom and volumes by 1.5% on average. Its competing phases and elements may have used any of our builds. Put on one zero, their energies agreed within 0.13 meV per atom in nine of ten, but about one magnetic run in fifty ended in another state."}, "notes": ["A learned potential took the relaxation's first steps, and DFT finished it. No distortion of lower symmetry was looked for, except any that an order of spins or orbitals brings, so the crystal may be unstable against one.", "The values with spin–orbit coupling rest on a further run, with no atom moved and the spins started along c. All the others leave it out.", "The hull is built from a list of measured and predicted phases of these elements, in the same method. Most of those were relaxed by a learned potential and then loosely by DFT, which in a few left the potential's cell as it was.", "In our tests the cohesive energies of 22 transition metals missed by 0.4 eV per atom on average, and a compound carries its elements' errors in proportion.", "The states at the Fermi level are averaged over about 0.1 eV.", "The formation energy is relative to hcp Y (ferromagnetic in r²SCAN, unlike the real metal; the moments lower that metal by about 40 meV per Y atom), hcp Sc (ferromagnetic in r²SCAN, unlike the real metal; the moments lower that metal by about 40 meV per Sc atom) and fcc Ir.", "Our list of phases has no other structure of this formula, so none was compared."], "caution": "Some of these results are doubtful; see the notes after them.", "structure": {"cell": {"a": 7.091, "b": 8.65, "c": 6.057}, "sites": [["Y", "4c", 0.0329, 0.25, 0.1189], ["Sc", "8d", 0.1715, 0.0623, 0.6627], ["Ir", "4c", 0.3839, 0.25, 0.9318]], "relaxed_in": "r²SCAN", "before_relaxation": {"source": "a calculated one from the Alexandria database", "space_group": "Pnma", "cell": {"a": 7.115, "b": 8.656, "c": 6.042}, "sites": [["Y", "4c", 0.0297, 0.25, 0.1198], ["Sc", "8d", 0.1741, 0.0612, 0.6608], ["Ir", "4c", 0.3835, 0.25, 0.9284]]}}, "values": {"formation_energy_eV_per_atom": -0.624, "energy_above_hull_meV_per_atom": 48, "cohesive_energy_eV_per_atom": 5.45, "band_gap_eV": 0.0, "states_at_fermi_level_per_eV_per_atom": 0.94, "unenhanced_sommerfeld_coefficient_mJ_per_K2_per_mol_of_atoms": 2.21, "density_g_per_cm3": 6.63, "volume_Å3_per_atom": 23.22, "magnetic_order": "ferromagnetic", "kind_of_order_is_decided_in_this_method": false, "net_moment_μB_per_formula_unit": 0.27, "formation_energy_with_spin_orbit_eV_per_atom": -0.623, "band_gap_with_spin_orbit_eV": 0.0, "states_at_fermi_level_with_spin_orbit_per_eV_per_atom": 0.96, "dimensions_of_bonding": 3, "is_polar": false, "nearest_neighbours_Å": {"Sc–Ir": 2.67, "Y–Ir": 2.73}, "neighbours": {"Y": "3 Ir (1 at 2.73, 1 at 2.92 and 1 at 3.50 Å, the nearest two 136° apart) and 8 Sc at 3.34 to 3.48 Å", "Sc": "3 Ir (1 at 2.67, 1 at 2.75 and 1 at 3.07 Å), 6 Sc at 3.25 to 3.70 Å and 4 Y at 3.34 to 3.48 Å", "Ir": "6 Sc (2 at 2.67, 2 at 2.75 and 2 at 3.07 Å) and 3 Y (1 at 2.73, 1 at 2.92 and 1 at 3.50 Å)"}, "shortest_distances_of_other_pairs_Å": {"Y–Y": 3.88}, "lowest_mixture_of_other_formulas": [{"formula": "Sc11Ir4", "space_group": "Fm-3m", "share_of_atoms": 0.682, "formation_energy_eV_per_atom": -0.746, "structure_is_from": "the Materials Project"}, {"formula": "Y5Ir2", "space_group": "C2/c", "share_of_atoms": 0.239, "formation_energy_eV_per_atom": -0.685, "structure_is_from": "the Materials Project"}, {"formula": "Y", "share_of_atoms": 0.08}], "energy_above_that_mixture_meV_per_atom": 48}, "notes_on_the_results": {"notes": ["Its moments are too faint for the states to be ranked, so the kind of order isn't decided.", "DFT often gives a metal weak moments that the real one lacks, so this one's may not be real."]}, "run_times": {"relaxation_and_ground_state": ["The learned potential PET-MAD, first guess at the structure, which DFT may not use (16 atoms): 9 s on 4 vCPUs (Intel Xeon).", "r²SCAN single point, 2 runs (16 atoms): 19 s (96 k-points, light settings) and 41 s (24 k-points, spin-polarised) on 4 vCPUs (Intel Xeon).", "r²SCAN single point, 9 runs (16 atoms, spin-polarised): from 10 s to 62 s (both of those: 96 k-points, light settings) on 16 vCPUs, summing to 5.0 min.", "r²SCAN relaxation (16 atoms, 120 k-points, spin-polarised, 5 steps): 77 s on 16 vCPUs (Intel Xeon).", "r²SCAN single point with band energies (16 atoms, 240 k-points, bands at 138 k-points, spin-polarised): 2.2 min on 16 vCPUs (Intel Xeon).", "r²SCAN single point with density of states (16 atoms, 60 k-points, 480-point k-mesh for the density of states, spin-polarised): 45 s on 16 vCPUs (Intel Xeon).", "r²SCAN+SOC single point with density of states (16 atoms, 60 k-points, 480-point k-mesh for the density of states): 3.1 min on 16 vCPUs (Intel Xeon).", "Together these used 3.4 vCPU-hours."]}}